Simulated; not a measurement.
{"formula": "TiMnPd6", "space_group": "P4/mmm", "property": "relaxed structure and formation energy", "method": {"name": "r²SCAN", "program": "dft", "known_error": "On magnetic metals in our tests, it missed measured formation enthalpies by 0.08 eV per atom and volumes by 2% on average. Its competing phases and elements may have used any of our builds. Put on one zero, their energies agreed within 0.13 meV per atom in nine of ten, but about one magnetic run in fifty ended in another state."}, "notes": ["A learned potential took the relaxation's first steps, and DFT finished it. No distortion of lower symmetry was looked for, except any that an order of spins or orbitals brings, so the crystal may be unstable against one.", "The hull is built from a list of measured and predicted phases of these elements, in the same method. Most of those were relaxed by a learned potential and then loosely by DFT, which in a few left the potential's cell as it was.", "In our tests the cohesive energies of 22 transition metals missed by 0.4 eV per atom on average, and a compound carries its elements' errors in proportion.", "The states at the Fermi level are averaged over about 0.1 eV.", "A label such as Pd1 counts that element's sites, in the structure's order.", "The formation energy is relative to ω-Ti (lower in r²SCAN than its usual form), antiferromagnetic δ-Mn (lower in r²SCAN than its usual form) and fcc Pd (ferromagnetic in r²SCAN, unlike the real metal; the moments lower that metal by about 10 meV per Pd atom).", "Our list of phases has no other structure of this formula, so none was compared.", "r²SCAN can give a metal moments that are too large, or that the real one lacks, and can choose the wrong order."], "caution": "Some of these results are doubtful; see the notes after them.", "structure": {"cell": {"a": 3.895, "c": 7.819}, "sites": [["Ti", "1a", 0, 0, 0], ["Mn", "1b", 0, 0, 0.5], ["Pd", "1c", 0.5, 0.5, 0], ["Pd", "1d", 0.5, 0.5, 0.5], ["Pd", "4i", 0, 0.5, 0.2451]], "relaxed_in": "r²SCAN", "before_relaxation": {"source": "a calculated one from the Alexandria database", "space_group": "P4/mmm", "cell": {"a": 3.919, "c": 7.867}, "sites": [["Ti", "1a", 0, 0, 0], ["Mn", "1b", 0, 0, 0.5], ["Pd", "1c", 0.5, 0.5, 0], ["Pd", "1d", 0.5, 0.5, 0.5], ["Pd", "4i", 0, 0.5, 0.2464]]}}, "values": {"formation_energy_eV_per_atom": -0.525, "energy_above_hull_meV_per_atom": 0, "cohesive_energy_eV_per_atom": 4.59, "band_gap_eV": 0.0, "states_at_fermi_level_per_eV_per_atom": 0.69, "unenhanced_sommerfeld_coefficient_mJ_per_K2_per_mol_of_atoms": 1.63, "density_g_per_cm3": 10.38, "volume_Å3_per_atom": 14.83, "magnetic_order": "antiferromagnetic", "kind_of_order_is_decided_in_this_method": false, "net_moment_μB_per_formula_unit": 0.0, "dimensions_of_bonding": 3, "is_polar": false, "nearest_neighbours_Å": {"Pd–Pd": 2.73, "Ti–Pd": 2.73, "Mn–Pd": 2.75}, "neighbours": {"Ti": "12 Pd (8 at 2.73 and 4 at 2.75 Å) [cuboctahedron]", "Mn": "12 Pd (4 at 2.75 and 8 at 2.79 Å) [cuboctahedron]", "Pd1": "8 Pd at 2.73 Å and 4 Ti at 2.75 Å [cuboctahedron]", "Pd2": "4 Mn at 2.75 Å and 8 Pd at 2.79 Å [cuboctahedron]", "Pd3": "2 Ti at 2.73 Å, 8 Pd (2 at 2.73, 4 at 2.75 and 2 at 2.79 Å) and 2 Mn at 2.79 Å [cuboctahedron]"}, "shortest_distances_of_other_pairs_Å": {"Ti–Ti": 3.9, "Mn–Mn": 3.9, "Ti–Mn": 3.91}, "lowest_mixture_of_other_formulas": [{"formula": "Ti2MnPd9", "space_group": "P4/mmm", "share_of_atoms": 0.5, "formation_energy_eV_per_atom": -0.578, "structure_is_from": "Alexandria"}, {"formula": "MnPd2", "space_group": "Pnma", "share_of_atoms": 0.25, "formation_energy_eV_per_atom": -0.454, "structure_is_from": "the Materials Project"}, {"formula": "TiPd5", "space_group": "Cmmm", "share_of_atoms": 0.25, "formation_energy_eV_per_atom": -0.491, "structure_is_by_analogy": true}], "energy_above_that_mixture_meV_per_atom": 0}, "notes_on_the_results": {"notes": ["The relaxed crystal is itself among the listed phases, one from Alexandria.", "The magnetic order is undecided, since the lowest states are too close to rank with confidence."]}, "run_times": {"relaxation_and_ground_state": ["The learned potential PET-OMat, first guess at the structure, which DFT may not use (8 atoms): 10 s on 4 vCPUs (AMD EPYC).", "r²SCAN single point, 11 runs (spin-polarised): from 9 s (8 atoms, 64 k-points) to 51 s (16 atoms, 196 k-points, light settings) on 4 vCPUs (AMD EPYC), summing to 4.8 min.", "r²SCAN single point, 5 runs (spin-polarised): from 8 s (16 atoms, 150 k-points, light settings) to 35 s (32 atoms, 108 k-points, light settings) on 16 vCPUs (AMD EPYC), summing to 1.7 min.", "r²SCAN relaxation (8 atoms, 300 k-points, spin-polarised, 6 steps): 9 s on 16 vCPUs (AMD EPYC).", "r²SCAN single point with band energies (16 atoms, 392 k-points, bands at 111 k-points, spin-polarised): 33 s on 16 vCPUs (AMD EPYC).", "Together these used 59 vCPU-minutes."]}}